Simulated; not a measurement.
{"formula": "PtIn2", "space_group": "Fm-3m", "property": "surface energy and work function", "of": {"face": "(1 1 0)", "termination": "PtIn2, with PtIn2 at 2.26 Å beneath it as cut"}, "method": {"name": "r²SCAN on a slab", "program": "dft", "known_error": "In our r²SCAN tests, work functions were 0.2 eV too low on average and up to 0.7 (37 faces of 16 crystals), and five elements' mean surface energies within 21% of measurement; compounds' are untested."}, "notes": ["The surface stress is rough: in our test on one face of a metal, it went from 0.8 to 1.9 N/m with the mesh and the thickness.", "The cut breaks 13.8 In–In (3.20 Å) and 13.8 Pt–In (2.77 Å) bonds per nm², for the two new faces together.", "The slab is bare and stoichiometric. A learned potential (PET-OMat) chose its cut and starting positions, from which r²SCAN relaxed it. A reconstruction may have been missed, and no other thickness was tried.", "The values leave out spin–orbit coupling."], "structure": {"cell": {"a": 6.404}, "sites": [["Pt", "4a", 0, 0, 0], ["In", "8c", 0.25, 0.25, 0.25]], "relaxed_in": "r²SCAN", "starting_structure": "a measured one from the Crystallography Open Database", "slab": {"atoms": 21, "thickness_A": 15.8, "surface_cell": {"a": 4.53, "b": 6.4, "gamma": 90.0}}}, "values": {"surface_energy_J_per_m2": 0.97, "work_function_eV": 4.42, "tensile_surface_stress_averaged_over_directions_N_per_m": 1.2, "outer_atoms_move_out_from_slab_middle_A": {"Pt": -0.11, "In": 0.06}}, "ground_state": {"method": "r²SCAN", "program": "dft", "energy_above_hull_meV_per_atom": 0, "magnetic_order": "none"}, "notes_on_the_results": {"notes": ["Another cut of this face gives 1.01 J/m²."]}, "run_times": {"this_property": ["The learned potential PET-OMat, screening and relaxations of candidate slabs, 3 runs (at most 112 atoms): from 28 s (1 face) to 72 s (8 faces) on 16 vCPUs (Intel Xeon), summing to 2.2 min.", "r²SCAN relaxation in a fixed cell, 6 runs (cell with vacuum): from 26 s (12 atoms, 64 k-points, 3 steps) to 5.1 min (42 atoms, 24 k-points, 4 steps) on 16 vCPUs, summing to 17 min.", "r²SCAN single point, 5 runs: from 23 s (12 atoms, 144 k-points, cell with vacuum) to 71 s (6 atoms, 1,701 k-points) on 4 vCPUs, summing to 3.8 min.", "r²SCAN single point, 6 runs: from 27 s (15 atoms, 144 k-points, cell with vacuum) to 3.8 min (42 atoms, 60 k-points, cell with vacuum) on 16 vCPUs, summing to 9.0 min.", "Together these used 7.8 vCPU-hours.", "These runs were for 6 cuts of its faces together."]}}